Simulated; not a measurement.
{"formula": "YAg6F12", "space_group": "R-3", "property": "orbital make-up of the electronic states", "method": {"name": "r²SCAN, with Löwdin's projections of the states", "program": "our DFT code", "known_error": "In our tests on 61 crystals, our DFT code and VASP agreed within 0.05 eV on a centre and 1 point on a share nine times in ten, but another choice of orbitals often changes a share by 10 to 60% of itself, and typically moves a centre by 0.1 eV, or by 0.3 for an early metal's d and 0.7 for a metal's p."}, "notes": ["Our DFT code projects the states on free atoms' orbitals, made orthogonal by Löwdin's method, and our own script averages over energy, so counts and shares are approximate.", "A shell's centre is the mean energy of the middle 80% of its filled states, over all its element's atoms, and its marks are the means around their 10% and 90% points. Its count includes its share of the bonds, so a formally empty shell has one too.", "What a shell has below the lowest energy that is counted, as in the 2s bands of N, O and F, is left out, so its count can be short.", "Energies are from the Fermi level, and states are counted down to −12 eV. A shell may have gaps between its marks, so its centre is a mean and needn't be a level. Weight in a distant band can pull a mark far out, and the centre too.", "Densities of states are of both spins, and are converged to about 5%, except beside narrow peaks and in dips. Those at the Fermi level are averaged over about 0.1 eV, so beside a steep edge they take in its tail.", "The rest of the states lies in shells that aren't named, such as most elements' outer s, or in no orbital, as between the atoms. Most metals' empty p shells aren't projected on, so their neighbours' counts and shares take in part of that weight.", "The d shell of Y is wide enough to take in part of the neighbours' states, so its weight in the filled states and at the Fermi level can be too high.", "The remaining notes are on the crystal's structure and ground state.", "Without a U, r²SCAN can turn an insulating oxide or halide with moments into a metal.", "r²SCAN can give a metal moments that are too large, or that the real one lacks, and can choose the wrong order."], "structure": {"cell": {"a": 10.34, "c": 9.4}, "sites": [["Ag", "18f", 0.0383, 0.2513, 0.6462], ["Y", "3a", 0, 0, 0], ["F", "18f", 0.0103, 0.227, 0.3976], ["F", "18f", 0.0333, 0.1906, 0.8755]], "relaxed_in": "r²SCAN", "starting_structure": "a calculated one from the Alexandria database"}, "values": {"filled_shells": {"Ag 4d": {"electrons_per_atom": 9.6, "centre_eV": -2.01, "lower_mark_eV": -4.6, "upper_mark_eV": -0.9}, "Y 4d": {"electrons_per_atom": 1.0, "centre_eV": -4.56, "lower_mark_eV": -5.3, "upper_mark_eV": -2.5}, "F 2p": {"electrons_per_atom": 5.6, "centre_eV": -4.05, "lower_mark_eV": -5.3, "upper_mark_eV": -1.8}}, "states_at_the_fermi_level_per_eV_per_atom": 0.28, "mean_states_per_eV_per_atom_in_ranges_from_the_fermi_level": {"−1.5 to 0 eV": 0.81, "−0.3 to 0 eV": 0.38, "0 to 0.3 eV": 0.42, "0 to 1.5 eV": 0.11}, "shares_at_the_fermi_level_percent": {"Ag 4d": 67, "F 2p": 30, "the rest": 2}, "states_at_the_fermi_level_per_eV_per_atom_of_its_element": {"Ag 4d": 0.6, "Y 4d": 0.016, "F 2p": 0.13}}, "ground_state": {"method": "r²SCAN", "program": "our DFT code", "energy_above_hull_meV_per_atom": 48, "magnetic_order": "ferromagnetic"}, "notes_on_the_results": {"notes": ["Within 1.5 eV of the Fermi level the density of states, per eV and atom and averaged over about 0.1 eV, is highest (1.80) at the lower end of that range. Within 1.5 eV of the Fermi level it is lowest (0.000) at +1.35 eV."]}, "run_times": {"this_property": ["Our DFT code, r²SCAN single point with density of states (19 atoms, 6×6×6 k-mesh, 10×10×10 k-mesh for the density of states, spin-polarised): 79 s on 16 vCPUs (AMD EPYC)."]}}